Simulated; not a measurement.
{"series": "Sn on Zn's site in different crystals", "what_changes": "the host, in order of its band gap", "about": "These values are gathered from the members' own records, and the series may have further members that aren't given here. A pair of members is compared in the methods that have both. The methods disagree on it if two put it in opposite orders, each by more than any stated margin, and it's otherwise too close to tell if one is within that margin. Signs are counted likewise. A percentage is null where the mean size is within the margin. Agreement between methods doesn't show that they're right.", "quantities": [{"quantity": "the donor level, at which it stops being positive, in eV below the conduction-band bottom", "methods_and_checks": ["Each member is one guest atom in a supercell at one k-point, corrected for the cell's size, and usually by a larger cell in r²SCAN, which in narrow gaps has four. With VASP its structures were searched for in PBEsol and relaxed in r²SCAN, with rVV10 where that is named. The hybrids HSE06 and DD-RSH-CAM, in our DFT code, start mainly from those and from each other's, and r²SCAN's levels are set against HSE06's band edges, so the three aren't independent. Spin–orbit coupling is left out. Where an element has several sites, members may be on different ones. A value that isn't settled is left out, and the members' own records have further doubts. On 104 measured levels r²SCAN was 14% of the gap off on average, which passed our mark. It missed on 3d metals on a site and in Ge. On 105 measured levels HSE06 was 13% of the gap off on average, which passed our mark. It missed on 3d metals on a site, on interstitials and in Ge. On 98 measured levels DD-RSH-CAM was 16% of the gap off on average, which passed our mark. It missed on 3d metals on a site, on interstitials, in Ge, on single acceptors, on interstitial hydrogen and on 3d metals. The tests of the method as it's run here weren't blind: the calculation, and our rules for which values count, were refined after results on those cases had been seen, though nothing was fitted to them. In earlier blind tests against measurement, all three passed our mark on hydrogen and missed it on single donors, and r²SCAN passed it on 3d metals and missed it on single acceptors. A level in the gap is never negative, so the tally of signs says nothing here."], "members": [{"member": "ZnO (P6_3mc)", "note": "A spread carrier makes it less sure in DD-RSH-CAM. It isn't settled in r²SCAN and HSE06.", "DD-RSH-CAM": 0.22}, {"member": "ZnInGaO4 (R3m)", "note": "A hydrogen-like model gives it in r²SCAN and HSE06. It isn't settled in DD-RSH-CAM.", "r²SCAN": 0.03, "HSE06": 0.03}, {"member": "ZnTe (F-43m)", "r²SCAN+rVV10": 1.28, "HSE06": 1.3, "DD-RSH-CAM": 1.67}, {"member": "ZnSe (F-43m)", "r²SCAN": 0.92, "HSE06": 0.92, "DD-RSH-CAM": 1.27}, {"member": "MgZn7Se8 (F-43m)", "r²SCAN": 0.98, "HSE06": 0.94, "DD-RSH-CAM": 1.25}, {"member": "MgZn3Se4 (P-43m)", "r²SCAN": 1.08, "HSE06": 1.05, "DD-RSH-CAM": 1.34}, {"member": "Zn4SeS3 (P-43m)", "r²SCAN": 1.49, "HSE06": 1.49, "DD-RSH-CAM": 1.74}, {"member": "MgZnSe2 (P-4m2)", "r²SCAN+rVV10": 1.35, "HSE06": 1.31, "DD-RSH-CAM": 1.62}, {"member": "MgZnO2 (Pmc2_1)", "r²SCAN": 0.74, "HSE06": 0.79, "DD-RSH-CAM": 1.3}, {"member": "ZnS (F-43m)", "r²SCAN": 1.52, "HSE06": 1.53, "DD-RSH-CAM": 1.8}], "agreement": {"margin": 0.05, "all methods": {"on_each_member's_sign": {"agree": 8, "disagree": 0, "too_close_to_tell": 1}, "on_each_pair's_order": {"agree": 28, "disagree": 0, "too_close_to_tell": 6}}, "HSE06 against DD-RSH-CAM": {"on_each_member's_sign": {"agree": 8, "disagree": 0}, "on_each_pair's_order": {"agree": 22, "disagree": 0, "too_close_to_tell": 6}, "mean_difference": -0.333, "mean_absolute_difference_as_percent_of_the_mean_size": 22.2, "mean_absolute_difference_in_changes_between_members_as_percent_of_their_mean_size": 32.9}, "r²SCAN against DD-RSH-CAM": {"on_each_member's_sign": {"agree": 6, "disagree": 0}, "on_each_pair's_order": {"agree": 10, "disagree": 0, "too_close_to_tell": 5}, "mean_difference": -0.328, "mean_absolute_difference_as_percent_of_the_mean_size": 22.6, "mean_absolute_difference_in_changes_between_members_as_percent_of_their_mean_size": 43.6}, "r²SCAN+rVV10 against DD-RSH-CAM": {"on_each_member's_sign": {"agree": 2, "disagree": 0}, "on_each_pair's_order": {"agree": 0, "disagree": 0, "too_close_to_tell": 1}, "mean_difference": -0.33, "mean_absolute_difference_as_percent_of_the_mean_size": 20.1, "mean_absolute_difference_in_changes_between_members_as_percent_of_their_mean_size": null}}}, {"quantity": "formation energy from the elements at 0 K, with the Fermi level in mid-gap, in eV", "methods_and_checks": ["The guest comes from its element at 0 K, and any atom that it replaces returns to its own, so no compound limits their chemical potentials. The Fermi level is in the middle of HSE06's gap, and each method has its own lowest charge there. The elements have r²SCAN's structures and magnetic orders in each method, but for weak moments and moves worth under 0.05 eV, and any change that r²SCAN found in a larger supercell is added in each. Unless it's noted otherwise, the r²SCAN and rev-vdW-DF2 values are VASP's, shifted by our DFT code's difference from it on single points in r²SCAN. The HSE06 value comes from the same code and supercells as its levels, with no dispersion forces. The rev-vdW-DF2 value comes from single points in VASP on r²SCAN's structures and spins, at each charge within 0.5 eV of the lowest in r²SCAN. HSE06's and rev-vdW-DF2's formation energies haven't been checked against measurements."], "members": [{"member": "ZnO (P6_3mc)", "r²SCAN": -0.25, "HSE06": -0.1, "rev-vdW-DF2": -0.29}, {"member": "ZnInGaO4 (R3m)", "r²SCAN": -1.35, "HSE06": -1.23, "rev-vdW-DF2": -1.3}, {"member": "ZnTe (F-43m)", "r²SCAN+rVV10": 2.02, "HSE06": 2.28, "rev-vdW-DF2": 1.7}, {"member": "ZnSe (F-43m)", "note": "The charge in mid-gap is +1 in r²SCAN, +2 in HSE06, +1 in rev-vdW-DF2.", "r²SCAN": 2.12, "HSE06": 2.26, "rev-vdW-DF2": 1.84}, {"member": "MgZn7Se8 (F-43m)", "r²SCAN": 1.95, "HSE06": 2.13, "rev-vdW-DF2": 1.72}, {"member": "MgZn3Se4 (P-43m)", "r²SCAN": 1.93, "HSE06": 2.09, "rev-vdW-DF2": 1.66}, {"member": "Zn4SeS3 (P-43m)", "note": "The charge in mid-gap is +1 in r²SCAN, +1 in HSE06, 0 in rev-vdW-DF2.", "r²SCAN": 2.42, "HSE06": 2.59, "rev-vdW-DF2": 2.06}, {"member": "MgZnSe2 (P-4m2)", "r²SCAN+rVV10": 1.81, "HSE06": 2.06, "rev-vdW-DF2": 1.63}, {"member": "MgZnO2 (Pmc2_1)", "r²SCAN": 0.3, "HSE06": 0.41, "rev-vdW-DF2": 0.26}, {"member": "ZnS (F-43m)", "note": "The charge in mid-gap is +1 in r²SCAN, +1 in HSE06, 0 in rev-vdW-DF2.", "r²SCAN": 2.64, "HSE06": 2.81, "rev-vdW-DF2": 2.37}], "agreement": {"margin": 0.1, "all methods": {"on_each_member's_sign": {"agree": 9, "disagree": 0, "too_close_to_tell": 1}, "on_each_pair's_order": {"agree": 38, "disagree": 0, "too_close_to_tell": 7}}, "rev-vdW-DF2 against HSE06": {"on_each_member's_sign": {"agree": 9, "disagree": 0, "too_close_to_tell": 1}, "on_each_pair's_order": {"agree": 38, "disagree": 0, "too_close_to_tell": 7}, "mean_difference": -0.365, "mean_absolute_difference_as_percent_of_the_mean_size": 20.3, "mean_absolute_difference_in_changes_between_members_as_percent_of_their_mean_size": 13.1}, "r²SCAN against HSE06": {"on_each_member's_sign": {"agree": 7, "disagree": 0, "too_close_to_tell": 1}, "on_each_pair's_order": {"agree": 27, "disagree": 0, "too_close_to_tell": 1}, "mean_difference": -0.15, "mean_absolute_difference_as_percent_of_the_mean_size": 8.8, "mean_absolute_difference_in_changes_between_members_as_percent_of_their_mean_size": 1.8}, "r²SCAN+rVV10 against HSE06": {"on_each_member's_sign": {"agree": 2, "disagree": 0}, "on_each_pair's_order": {"agree": 1, "disagree": 0}, "mean_difference": -0.255, "mean_absolute_difference_as_percent_of_the_mean_size": 11.8, "mean_absolute_difference_in_changes_between_members_as_percent_of_their_mean_size": 4.5}}}]}